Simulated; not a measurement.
{"formula": "PbFe12O19", "space_group": "P6_3/mmc", "property": "a calculation that gave no result", "of": "a U for most anions' p and metals' d shells, and the gap", "method": {"name": "ACBN0, starting from the crystal as relaxed in r²SCAN+U (U = 2.5 eV on Fe)", "program": "The DFT code for the ground state", "in_general": "ACBN0 gives most anions' p shells and most metals' filled or filling d shells a U, from their Hartree–Fock energy, self-consistently in PBEsol without spin–orbit coupling. Its orbitals aren't orthogonalised, which can change gaps by 1 eV. A magnet starts from its ground state's order, and its orbitals' states aren't searched. On 67 crystals, four magnetic, our tests missed measured gaps by 0.5 eV on average, and by up to 2.4. Our own scripts read the gaps from them."}, "notes": ["Its times may leave out other runs that it had begun."], "structure": {"cell": {"a": 5.906, "c": 23.056}, "sites": [["Pb", "2c", "1/3", "2/3", 0.25], ["Fe", "2a", 0, 0, 0], ["Fe", "2b", 0, 0, 0.25], ["Fe", "4f", "1/3", "2/3", 0.5272], ["Fe", "4f", "1/3", "2/3", 0.6909], ["Fe", "12k", 0.1687, 0.3374, 0.1091], ["O", "4e", 0, 0, 0.152], ["O", "4f", "1/3", "2/3", 0.0552], ["O", "6h", 0.8178, 0.6356, 0.25], ["O", "12k", 0.1568, 0.3136, 0.5525], ["O", "12k", 0.4966, 0.9932, 0.1507]], "relaxed_in": "r²SCAN+U (U = 2.5 eV on Fe)", "starting_structure": "a calculated one from the Materials Project"}, "notes_on_the_results": {"notes": ["For this cell Octopus would need more memory than a run is given here."]}}